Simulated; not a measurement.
{"formula": "Ba2PdCuP2", "space_group": "P-6m2", "property": "plasma frequency and Fermi velocity", "method": {"name": "r²SCAN", "program": "The DFT code and BoltzTraP2 26.3.1", "known_error": "In our tests on 28 metals, its plasma frequencies missed the measured ones by 13% in the median and were mostly too high, most of all in the magnets Fe and FeSn, at 1.7 and 2.6 times the measured."}, "notes": ["BoltzTraP2 interpolated the bands from 312 irreducible k-points. The sums over the Fermi surface are at 300 K, without spin–orbit coupling. The plasma frequency is Drude's, unscreened. All electrons are taken to have one mean free path λ, which isn't calculated. Correlations that make electrons heavier are left out."], "caution": "Some of these results are doubtful; see the notes after them.", "values": {"plasma_frequency_eV": 3.26, "rms_fermi_velocity_1e5_m_per_s": 6.53, "resistivity_times_mean_free_path_1e-16_ohm_m2": 31.8, "lowest_plasma_frequency_eV": 0.18, "highest_plasma_frequency_eV": 3.99, "resistivity_times_mean_free_path_along_best_axis_1e-16_ohm_m2": 21.2, "resistivity_times_mean_free_path_along_worst_axis_1e-16_ohm_m2": null}, "structure": {"cell": {"a": 4.203, "c": 9.38}, "sites": [["Ba", "2g", 0, 0, 0.2497], ["Pd", "1c", "1/3", "2/3", 0], ["Cu", "1f", "2/3", "1/3", 0.5], ["P", "1d", "1/3", "2/3", 0.5], ["P", "1e", "2/3", "1/3", 0]], "relaxed_in": "r²SCAN", "starting_structure": "a calculated one from the Open Quantum Materials Database"}, "ground_state": {"method": "r²SCAN", "program": "dft", "energy_above_hull_meV_per_atom": 11, "magnetic_order": "none"}, "notes_on_the_results": {"notes": ["The plasma frequency is 3.99 eV in the ab plane and 0.18 along c, with a root mean square of 3.26. On their own k-mesh, these sums have 0.23 states per eV and atom at the Fermi level.", "The resistivity times λ is 21.2 × 10⁻¹⁶ Ω m² in the ab plane and 9100 along c, with a harmonic mean of 31.8. A product of over 999 isn't given as a value, since it is only rough, and the k-mesh's noise can make it far too low.", "A plasma frequency under 0.2 eV may be mostly the k-mesh's noise."]}, "run_times": {"this_property": ["r²SCAN single point with band energies, 2 runs (6 atoms, 500 k-points): 16 s (bands at 48 k-points) and 20 s (bands at 120 k-points) on 4 vCPUs (AMD EPYC).", "r²SCAN single point with band energies, 3 runs (6 atoms, 500 k-points): from 8 s (bands at 312 k-points) to 12 s (bands at 320 k-points) on 16 vCPUs (AMD EPYC), summing to 30 s.", "BoltzTraP2, band interpolation and Boltzmann transport, 3 runs (6 atoms, 5 bands): from 3 s (48 irreducible k-points) to 5 s (312 irreducible k-points) on 4 vCPUs (AMD EPYC), summing to 11 s.", "Together these used 11 vCPU-minutes."]}}